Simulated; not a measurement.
{"formula": "ZnSeO3", "space_group": "Pnma", "property": "spin–orbit splittings at the band edges", "method": {"name": "r²SCAN with spin–orbit coupling", "program": "dft", "known_error": "In our tests on 11 semiconductors with no atom heavier than tellurium, r²SCAN's split-off energies were typically 5% under the measured ones (in Carrier and Wei, arXiv:cond-mat/0403409), while its gaps are usually too narrow, and its spin splittings have had only one test against measurement (Sakano et al., arXiv:1205.3005)."}, "notes": ["The bands, and so the gap, were made self-consistent with spin–orbit coupling, with no atom moved.", "The crystal has an inversion, which with time reversal keeps every level twofold, so no band's spins are split.", "Coordinates of k are in the reciprocal axes of the conventional cell.", "The remaining notes are on the crystal's structure and ground state.", "A real form can lie above another if it is made at high pressure or temperature. DFT can also misrank two forms, as r²SCAN puts rutile above anatase, and hcp Co above bcc.", "The gap in r²SCAN is typically 20 to 30% too narrow, by our tests."], "caution": "The crystal's structure or ground state is in some doubt; see the notes after the results.", "structure": {"cell": {"a": 5.929, "b": 7.661, "c": 5.046}, "sites": [["Zn", "4a", 0, 0, 0], ["Se", "4c", 0.0271, 0.25, 0.484], ["O", "4c", 0.0743, 0.25, 0.8203], ["O", "8d", 0.1878, 0.0777, 0.3679]], "relaxed_in": "r²SCAN", "starting_structure": "a calculated one from the Materials Project"}, "values": {"r²SCAN_gap_without_the_coupling_eV": 4.19, "r²SCAN_gap_with_the_coupling_eV": 4.18, "valence_top_at": "near k = (0, 0.48, 0)", "conduction_bottom_at": "near k = (0.25, 0, 0)", "valence_spin_splitting_meV": 0, "valence_spin_splitting_coefficient_α_eV_Å": 0, "conduction_spin_splitting_meV": 0, "conduction_spin_splitting_coefficient_α_eV_Å": 0}, "ground_state": {"method": "r²SCAN", "program": "dft", "energy_above_hull_meV_per_atom": 44, "magnetic_order": "none"}, "notes_on_the_results": {"notes": ["Without the coupling, neither edge is a threefold level that lies clear of the other bands, so no split-off energy is given.", "The remaining notes are on the crystal's structure and ground state.", "The crystal lies 44 meV per atom above another structure of this formula, a measured one (COD 9017370) in space group Pbca."]}, "run_times": {"this_property": ["r²SCAN+SOC single point with band energies (20 atoms, 54 k-points, with a search for the band edges over many further k-points): 10 s on 16 vCPUs (AMD EPYC)."]}}